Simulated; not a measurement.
{"film": "amorphous In–Ga–Zn oxide (In:Ga:Zn = 1:1:4)", "defect": "none", "method": "Plane-wave PAW DFT in VASP 6.6.1, with the potentials In_d, Ga_d_GW, Zn, O and H, at 450 eV, in a periodic amorphous cell of about 72 metal atoms, made self-consistent at the one k-point (¼, ¼, ¼). Each run begins with a rough one in PBEsol, which in a charged cell gives a BRMIX warning, as it starts from neutral atoms. Every run is a single point at a structure that r²SCAN relaxed in our DFT code, in a cell that a learned potential had quenched. r²SCAN and LAK are meta-GGAs, and HSE06 is a screened hybrid. A shift is a core electron's binding energy, as XPS sees it, less its element's mean in the perfect cell. An initial-state shift has no hole, and is that of the depth of r²SCAN's 1s level, for the metals too. A shift with the hole comes from the cost in total energy of taking an electron from one atom's O 1s, In 3d, Ga 2p or Zn 2p shell and out of the cell, while the valence electrons relax, without spin, and the atoms and the other core electrons are held. That cost less the 1s level's depth is set against its mean over eight O, or two atoms of that metal, drawn at random from the perfect cell, and the difference is added to the initial-state shift. So a cell's drawn atoms of one element have the same mean shift in every method, and the methods' agreement on the metals is partly by construction. The crystals were relaxed in r²SCAN in VASP, and then run likewise. In, Ga and Zn count as bonded to O within 2.65, 2.35 and 2.5 Å, and to H within 2.45, 2.2 and 2.25, and H to O within 1.3.", "film's_making": "The film is modelled by 6 cubic, periodic and stoichiometric cells of 156 atoms, with no surface and no hydrogen of their own. A learned potential cooled each from a melt, at 10 K/ps from 1,900 to 700 K, at no pressure. 2 more of this film's cells were dropped for beginning to crystallise. r²SCAN relaxed the cells to zero pressure, though a cube keeps a shear stress of about 1 GPa, and aged them: it put a vacancy (neutral, and +2) or a proton at each O, or a hydride beside each metal atom, relaxed, undid that and relaxed again, and kept any form that was over 0.04 eV lower with no O–O or metal–metal bond. A wider search can still find lower ones. A sputtered or ALD film isn't made so, and its structure may differ.", "known_errors": "An initial-state shift can have the wrong sign beside a defect: in our first 450 or so defects, r²SCAN's hole added 0.4 to 1.0 eV at a hydroxyl, and took 0.3 to 1.0 eV from a metal with trapped electrons, 0.2 ± 0.1 from a hydride's metal and 0.1 ± 0.2 from an O beside a vacancy. Beside a charged defect that was alone, with no free carriers, the shifts would be roughly 0.2 eV higher for each positive charge and lower for each negative one, which can be 100% of them, and that isn't added. The few drawn atoms leave the zero of the shifts with a hole unsure by about 0.04 eV, or 8% of a shift of 0.5 eV. In five defects' cells, a cutoff of 600 eV or four k-points moved r²SCAN's shifts by at most 0.01 eV, or 2% of their mean size. Between gases, such shifts were within about 5% of those of PySCF with all electrons, though each metal had only two or three gases. No larger cell was tried, and no second code has repeated a film.", "lab_check": "Against hydroxyls' measured O 1s shifts in eight crystalline hydroxides and oxyhydroxides, r²SCAN's were 14% (0.16 eV) off on average, mostly too small, which passes our bar of 25%. LAK's and HSE06's were 12% off. In amorphous InGaZnO₄, ZnGa₂O₄ and ZnAl₂O₄, seven separations of O 1s from a metal's line, less the same in that metal's own oxide, were 92% (0.23 eV) off in r²SCAN, which misses that bar, though the sources themselves scatter by 0.1 to 0.3 eV. The shifts of metal–metal bonds in GaSe and InSe had the right sign and were 33% too small, but are too few for a test. No shift at a vacancy or a hydride was checked.", "series": "XPS shifts: perfect cells of amorphous In–Ga–Zn oxide (In:Ga:Zn = 1:1:4)", "cell": {"name": "cell 2", "atoms": "In12 Ga12 Zn48 O84", "side_Å": 12.43, "film's_density_g/cm³": 5.7}, "atoms": [{"line": "In 3d of atom 1", "neighbours": "O at 2.02, 2.12, 2.14, 2.17 and 2.26 Å; nearest metal Zn at 3.02 Å", "initial-state_shift_in_r²SCAN_eV": -0.24, "shift_with_the_hole_eV": {"r²SCAN": -0.21, "LAK": -0.22, "HSE06": -0.23}}, {"line": "In 3d of atom 7", "neighbours": "O at 2.07, 2.10, 2.15, 2.21 and 2.21 Å; nearest metal Zn at 3.04 Å", "initial-state_shift_in_r²SCAN_eV": 0.12, "shift_with_the_hole_eV": {"r²SCAN": 0.1, "LAK": 0.1, "HSE06": 0.12}}, {"line": "Ga 2p of atom 19", "neighbours": "O at 1.79, 1.83, 1.87 and 1.91 Å; nearest metal Ga at 3.05 Å", "initial-state_shift_in_r²SCAN_eV": 0.2, "shift_with_the_hole_eV": {"r²SCAN": 0.24, "LAK": 0.22, "HSE06": 0.24}}, {"line": "Ga 2p of atom 20", "neighbours": "O at 1.85, 1.86, 1.87 and 1.90 Å; nearest metal Zn at 3.07 Å", "initial-state_shift_in_r²SCAN_eV": -0.06, "shift_with_the_hole_eV": {"r²SCAN": -0.09, "LAK": -0.07, "HSE06": -0.09}}, {"line": "Zn 2p of atom 57", "neighbours": "O at 1.94, 1.95, 1.96 and 2.01 Å; nearest metal Zn at 2.95 Å", "initial-state_shift_in_r²SCAN_eV": -0.08, "shift_with_the_hole_eV": {"r²SCAN": -0.16, "LAK": -0.18, "HSE06": -0.17}}, {"line": "Zn 2p of atom 62", "neighbours": "O at 1.97, 1.97, 2.03 and 2.06 Å; nearest metal In at 3.07 Å", "initial-state_shift_in_r²SCAN_eV": 0.11, "shift_with_the_hole_eV": {"r²SCAN": 0.19, "LAK": 0.2, "HSE06": 0.2}}, {"line": "O 1s of atom 73", "neighbours_(and_how_many_O_each_metal_has)": "Ga at 1.82 Å (4 O), Zn at 1.92 Å (4 O), In at 2.19 Å (6 O)", "initial-state_shift_in_r²SCAN_eV": -0.09, "shift_with_the_hole_eV": {"r²SCAN": -0.03, "LAK": 0.0, "HSE06": -0.01}}, {"line": "O 1s of atom 90", "neighbours_(and_how_many_O_each_metal_has)": "Zn at 1.92 Å (4 O), Zn at 1.97 Å (4 O), Zn at 1.98 Å (4 O), Zn at 1.99 Å (4 O)", "initial-state_shift_in_r²SCAN_eV": 0.04, "shift_with_the_hole_eV": {"r²SCAN": 0.06, "LAK": 0.03, "HSE06": 0.03}}, {"line": "O 1s of atom 114", "neighbours_(and_how_many_O_each_metal_has)": "Ga at 1.83 Å (4 O), Zn at 1.92 Å (4 O), Zn at 1.98 Å (4 O)", "initial-state_shift_in_r²SCAN_eV": -0.12, "shift_with_the_hole_eV": {"r²SCAN": -0.05, "LAK": -0.06, "HSE06": -0.06}}, {"line": "O 1s of atom 117", "neighbours_(and_how_many_O_each_metal_has)": "Zn at 1.91 Å (4 O), Zn at 1.99 Å (4 O), Zn at 2.06 Å (4 O), In at 2.17 Å (6 O)", "initial-state_shift_in_r²SCAN_eV": 0.32, "shift_with_the_hole_eV": {"r²SCAN": 0.25, "LAK": 0.26, "HSE06": 0.26}}, {"line": "O 1s of atom 129", "neighbours_(and_how_many_O_each_metal_has)": "Ga at 1.85 Å (4 O), Zn at 1.90 Å (4 O), Zn at 1.97 Å (4 O)", "initial-state_shift_in_r²SCAN_eV": 0.27, "shift_with_the_hole_eV": {"r²SCAN": 0.32, "LAK": 0.34, "HSE06": 0.33}}, {"line": "O 1s of atom 142", "neighbours_(and_how_many_O_each_metal_has)": "Zn at 2.01 Å (4 O), In at 2.15 Å (5 O), In at 2.16 Å (6 O), Zn at 2.18 Å (5 O)", "initial-state_shift_in_r²SCAN_eV": -0.37, "shift_with_the_hole_eV": {"r²SCAN": -0.62, "LAK": -0.65, "HSE06": -0.63}}, {"line": "O 1s of atom 145", "neighbours_(and_how_many_O_each_metal_has)": "Ga at 1.91 Å (4 O), Ga at 1.91 Å (4 O), Zn at 2.08 Å (4 O), In at 2.31 Å (5 O)", "initial-state_shift_in_r²SCAN_eV": 0.76, "shift_with_the_hole_eV": {"r²SCAN": 0.82, "LAK": 0.85, "HSE06": 0.86}}, {"line": "O 1s of atom 150", "neighbours_(and_how_many_O_each_metal_has)": "Zn at 1.93 Å (4 O), Zn at 1.94 Å (4 O), Zn at 1.94 Å (4 O), In at 2.16 Å (6 O)", "initial-state_shift_in_r²SCAN_eV": -0.11, "shift_with_the_hole_eV": {"r²SCAN": -0.05, "LAK": -0.08, "HSE06": -0.07}}], "initial-state_shifts_of_all_its_atoms_in_r²SCAN_eV": {"In": {"atoms": 12, "standard_deviation": 0.21, "least": -0.38, "most": 0.39, "mean_by_neighbours,_where_three_or_more_have_them": {"the 5 with 5 O": 0.05, "the 7 with 6 O": -0.03}}, "Ga": {"atoms": 12, "standard_deviation": 0.26, "least": -0.32, "most": 0.52, "mean_by_neighbours,_where_three_or_more_have_them": {"the 11 with 4 O": -0.01}}, "Zn": {"atoms": 48, "standard_deviation": 0.25, "least": -0.47, "most": 0.55, "mean_by_neighbours,_where_three_or_more_have_them": {"the 42 with 4 O": 0.02, "the 6 with 5 O": -0.13}}, "O": {"atoms": 84, "standard_deviation": 0.4, "least": -0.95, "most": 1.3, "mean_by_neighbours,_where_three_or_more_have_them": {"the 4 with Ga2Zn": 0.08, "the 4 with Ga2Zn2": 0.98, "the 3 with GaZn2": 0.0, "the 8 with GaZn3": 0.19, "the 3 with In2Zn": -0.72, "the 8 with In2Zn2": -0.05, "the 3 with In3Zn": -0.19, "the 4 with InGaZn": -0.18, "the 9 with InGaZn2": -0.02, "the 17 with InZn3": 0.0, "the 5 with Zn3": -0.44, "the 11 with Zn4": -0.04}}}, "mean_binding_energy_of_O_1s_less_a_metal_line's,_less_the_same_in_its_crystalline_oxide_eV": {"In 3d, against In₂O₃": {"r²SCAN": 0.2, "LAK": 0.19, "HSE06": 0.15}, "Ga 2p, against β-Ga₂O₃": {"r²SCAN": -0.42, "LAK": -0.44, "HSE06": -0.45}, "Zn 2p, against ZnO": {"r²SCAN": -0.3, "LAK": -0.29, "HSE06": -0.29}}, "mean_seconds_for_one_hole_on_16_vCPUs,_with_the_last_two_starting_from_r²SCAN's_orbitals": {"the start in PBEsol": 185, "r²SCAN": 283, "LAK": 328, "HSE06": 2195}, "run_times": ["r²SCAN ground state, with core levels and field gradients, in VASP (156 atoms): 633 s on 16 vCPUs (AMD EPYC).", "single points with a core hole in r²SCAN, then LAK, then HSE06, in VASP, 14 runs (156 atoms): 2,259 to 3,873 s each on 16 vCPUs (AMD EPYC, Intel Xeon).", "LAK ground state, with core levels and field gradients, in VASP (156 atoms): 452 s on 16 vCPUs (Intel Xeon).", "HSE06 ground state, with core levels and field gradients, in VASP (156 atoms): 3,898 s on 16 vCPUs (AMD EPYC)."]}